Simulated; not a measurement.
{"formula": "Na3Ba2EuBiSb2", "space_group": "Amm2", "property": "Mössbauer parameters", "of": {"nucleus": "151Eu"}, "method": {"name": "r²SCAN+rVV10", "program": "dft", "known_error": "In our tests its isomer shifts missed 26 measured ones by 1.3 mm/s on average, of a range of 14."}, "notes": ["The parameters are for atoms at rest. Velocities are for the γ ray of 21.54 keV. The coupling is eQVzz, for the ground level's tabulated quadrupole moment Q of +903 mb (Stone, IAEA, INDC(NDS)-0833, 2021).", "The isomer shift is against EuF₃, from the density at the nucleus by a straight line that is fitted to the measured shifts of 26 sites. It spreads the shifts of Eu(II) about half as widely again as they are measured. For Eu(III) it has held only in oxides and a fluoride. Beside Cl and Br, r²SCAN left that ion partly divalent, and its shift 4 mm/s too low. We haven't compared this nucleus's calculated couplings with measured ones.", "Spin–orbit coupling is left out, which can move the gradients at and beside Eu, Bi and Sb. In our tests it moved some heavy elements' by next to nothing, and Bi's in Bi₂Se₃ by over half.", "The gradients are those of the magnetic state, whose order, uneven filling of the orbitals or slight distortion can give a site a gradient or an asymmetry that the structure's symmetry forbids.", "The remaining notes are on the crystal's structure and ground state.", "r²SCAN can make the volume of a compound of divalent Eu 5% too small.", "r²SCAN puts europium's filled 4f states too high, so the real gap may be much wider than r²SCAN's.", "With spin–orbit coupling a gap in r²SCAN+rVV10 is usually too narrow, so it needn't be nearer the real one than the gap without.", "r²SCAN+rVV10 can choose the wrong magnetic order, or give one to a crystal that really has none."], "caution": "The crystal's structure or ground state is in some doubt; see the notes after the results.", "values": {"sites": {"Eu": {"isomer_shift_mm_per_s": -11.6, "quadrupole_coupling_mm_per_s": 13.42, "Vzz_1e21_V_per_m2": 10.7, "asymmetry": 0.08, "Vzz_axis": "along c (towards a neighbouring Bi)"}}}, "structure": {"cell": {"a": 4.987, "b": 14.34, "c": 8.482}, "sites": [["Na", "2a", 0, 0, 0], ["Na", "4d", 0, 0.1212, 0.3665], ["Ba", "4e", 0.5, 0.2117, 0.0281], ["Eu", "2b", 0.5, 0, 0.6577], ["Bi", "2b", 0.5, 0, 0.2541], ["Sb", "4d", 0, 0.1597, 0.7387]], "relaxed_in": "r²SCAN+rVV10", "starting_structure": "a calculated one from the Open Quantum Materials Database"}, "ground_state": {"method": "r²SCAN+rVV10", "program": "dft", "energy_above_hull_meV_per_atom": 6, "magnetic_order": "ferromagnetic", "kind_of_order_is_decided_in_this_method": false}, "notes_on_the_results": {"notes": ["No hyperfine field is given, since in our tests at Eu and Gd its contact part was 3 to 8 times the whole measured field.", "The remaining notes are on the crystal's structure and ground state.", "The magnetic order is undecided, since the lowest states are too close to rank with confidence.", "The gap depends on the order: in r²SCAN+rVV10 and on the same k-points, another state, with opposed spins and no net moment, has a gap that is 0.10 eV wider."]}, "run_times": {"this_property": ["r²SCAN+rVV10 single point with electric field gradients (9 atoms, 144 k-points, spin-polarised): 49 s on 16 vCPUs (Intel Xeon)."]}}